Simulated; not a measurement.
{"formula": "HgBeSe2", "space_group": "Pna2_1", "property": "point defect", "of": {"defect": "interstitial Hg"}, "method": {"name": "HSE06 supercell at one k-point, with the atoms held where r²SCAN left them after a search in PBEsol, and corrected for its size", "program": "VASP 6.6.1, with our DFT code for the band gap and the permittivities, and pydefect 0.10.1 for the correction"}, "notes": ["Charges from +2 to −2 were calculated, in a supercell of 48 atoms whose images lie 9.5 Å apart. There, at one mean-value k-point, away from Γ, VASP relaxed eleven defect structures with PBEsol, and then, with r²SCAN, the best at each charge that the defect held. A relaxation stops, often at its first step in the second functional, once it is predicted to gain under 4 meV more in the first or 8 meV in the second, and that gain is counted. One that runs out of steps may have up to 50 meV left. The size correction (after Kumagai and Oba) uses a static permittivity of 13.3 to 14.6 by axis.", "Each charge's spin was chosen at a k-point that splits degenerate levels, and in PBEsol unless another came close there, so a higher one may be the true one. Only its likeliest places were calculated, so a lower one may have been missed. Only the nearest neighbours are listed, so longer bonds may be left out.", "The remaining notes are on the crystal's structure and ground state.", "The gap in r²SCAN is typically 20 to 30% too narrow, by our tests.", "With spin–orbit coupling a gap in r²SCAN is usually too narrow, so it needn't be nearer the real one than the gap without."], "caution": "Some of these results are doubtful; see the notes after them.", "values": {"host_band_gap_eV": 1.92, "stable_charges": [2, 1, 0], "transition_levels": [{"charges": "+2/+1", "above_valence_band_eV": 1.52, "below_conduction_band_eV": 0.4}, {"charges": "+1/0", "above_valence_band_eV": 1.61, "below_conduction_band_eV": 0.31}]}, "structure": {"cell": {"a": 6.797, "b": 8.027, "c": 6.567}, "sites": [["Hg", "4a", 0.0879, 0.1249, 0], ["Be", "4a", 0.0712, 0.6256, 0.0068], ["Se", "4a", 0.0536, 0.5962, 0.6653], ["Se", "4a", 0.1103, 0.1527, 0.5978]], "relaxed_in": "r²SCAN", "starting_structure": "a calculated one from the Alexandria database"}, "ground_state": {"method": "r²SCAN", "program": "our DFT code", "energy_above_hull_meV_per_atom": 30, "magnetic_order": "none"}, "notes_on_the_results": {"notes": ["VASP then ran HSE06 on six of the defect's structures and on the perfect cell, with the atoms held. Those are the states that were stable in r²SCAN or might become so, and the hybrid hasn't tested any other charge. The valence-band top is the perfect cell's highest level, moved by r²SCAN's step from its k-point to the true top, and the gap of 1.9 eV is HSE06's by our DFT code. These values leave out spin–orbit coupling, which narrows the ground state's gap by 0.10 eV.", "As the Fermi level rises through the gap, the defect's charge goes from +2 to +1, then 0. (+2/+1) lies 1.52 eV above the valence-band top and 0.40 eV below the conduction-band bottom. (+1/0) lies 1.61 eV above the valence-band top and 0.31 eV below the conduction-band bottom. No negative state was found to be stable in the gap (though the crossing (0/−1) lies only 0.07 eV inside the conduction band).", "Counting from the valence-band top, the study from r²SCAN's energies, in the same gap, has (+2/+1) at 1.32 eV; (+1/0) unsettled at 1.64 eV; (0/−1) at 1.84 eV. That study's energy at a charge of +1 isn't plain r²SCAN's, whose self-interaction tends to spread a carrier. The trapped electron's energy is taken from its orbital, as calculated in the same structure without that carrier. Not all of that study's levels are settled.", "At a charge of +2, it has 2 Se at 2.48 Å and 1 Hg at 2.79 Å, and one Hg atom has moved 1.3 Å away from it. At a charge of +1, with one unpaired electron and 61% of the atoms' spin on one Hg and two Se, it has 4 Se at 2.63 to 3.14 Å, 2 Hg at 2.73 to 2.81 Å and 2 Be at 3.00 to 3.20 Å, and one Hg atom has moved 1.0 Å away from it. At a charge of 0, it has 2 Be at 2.61 to 2.92 Å, 3 Hg at 2.76 to 3.17 Å and 5 Se at 2.78 to 3.06 Å.", "With self-interaction taken out, the study in r²SCAN traps an electron 0.60 eV from the conduction-band bottom, at a charge of +1. Methods can differ by half an eV or more on such a carrier, even on one structure.", "The charge +1 is stable by only 0.05 eV, which is within this method's error, so it may not be stable at all."], "on_the_method": {"known_error": "This sort of defect wasn't checked systematically, but donors' levels deeper than 0.1 eV were 0.3 eV from measured ones on average, and anion vacancies' 0.5 eV."}}, "run_times": {"this_property": ["Our DFT code, r²SCAN single point (16 atoms, 36 k-points): 16 s on 4 vCPUs (AMD EPYC).", "Our DFT code, HSE06 single point (16 atoms, 54 k-points): 5.3 min on 16 vCPUs (Intel Xeon).", "Our DFT code, r²SCAN single point with band energies (16 atoms, 54 k-points, bands at 4 k-points): 27 s on 4 vCPUs (AMD EPYC).", "Our DFT code, r²SCAN DFPT Γ-point phonons, permittivity and Born charges with their ground state (16 atoms, 72 k-points, further k-points of its own for the field's response): 3.0 min on 16 vCPUs (AMD EPYC).", "pydefect, finite-size charge corrections, 23 runs: 2 to 5 s each on 4 vCPUs, summing to 61 s.", "Its runs, timed or not, include those on the perfect crystal, and the semilocal search for the defect's structures."]}}